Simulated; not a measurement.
{"formula": "ThS", "space_group": "Fm-3m", "property": "relaxed structure and ground state", "method": {"name": "r²SCAN0", "program": "dft", "in_general": "The crystal is relaxed with density functional theory in a plane-wave PAW code, using r²SCAN0, a hybrid of r²SCAN with a quarter of exact exchange, with spin. DFT starts from a learned potential's guess (PET-MAD or PET-OMat) where that lies near the starting structure, and from the starting structure too where the guess goes far. A few collinear magnetic orders are tried wherever a moment survives, and the relaxation keeps the starting symmetry unless such an order lowers it. All this is at 0 K, for perfectly ordered crystals, without zero-point energy, spin–orbit coupling, a Hubbard U or long-range dispersion forces. Here r²SCAN relaxes each crystal first and searches its magnetic orders. r²SCAN0 then relaxes it again on a coarser k-mesh, and its energy is corrected to the usual mesh by the change that r²SCAN shows between the two. In HSE06, where we tested it, that leaves an error of about 2 meV per atom in an insulator, and up to 20 in a metal. Where both functionals give a crystal no moments and a gap of over 0.15 eV, and r²SCAN shows that the coarser mesh displaces its structure, that is corrected in the same way."}, "notes": ["Thorium has no stable isotope, so this crystal is radioactive.", "r²SCAN0 began from r²SCAN's result, and ran on a coarser k-mesh. Its energy is corrected to the usual mesh by the change that r²SCAN shows between the two, which in a metal leaves it uncertain by 5 to 20 meV per atom."], "values": {"volume_Å3_per_atom": 23.18, "density_g_per_cm3": 9.46, "formation_energy_eV_per_atom": -2.108, "band_gap_eV": 0.0, "magnetic_order": "none"}, "structure": {"cell": {"a": 5.703}, "sites": [["Th", "4a", 0, 0, 0], ["S", "4b", 0.5, 0.5, 0.5]], "relaxed_in": "r²SCAN0", "starting_structure": "a measured one from the Crystallography Open Database", "before_relaxation": {"space_group": "Fm-3m", "cell": {"a": 5.671}, "sites": [["Th", "4a", 0, 0, 0], ["S", "4b", 0.5, 0.5, 0.5]]}}, "measured": ["Measured at an unlisted temperature: a = 5.671 Å (Lovell et al., Journal of Nuclear Materials 39, 303, 1971; COD 1538652). The relaxed volume is 1.7% larger."], "notes_on_the_results": {"notes": ["Relaxed ThS: space group Fm-3m, 2 atoms in the primitive cell, 23.18 Å³ per atom, 9.46 g/cm³", "Neighbours: Th has 6 S at 2.85 Å [ThS₆ octahedron]. S has 6 Th at 2.85 Å.", "Formation energy: −2.108 eV per atom, from fcc Th (space group Fm-3m) and orthorhombic S₈ (space group Fddd).", "Magnetism: no moments. No lower state with moments came from a search in r²SCAN.", "r²SCAN had relaxed the crystal to 23.43 Å³ per atom.", "Band gap (r²SCAN0): none, so it is a metal."]}, "run_times": {"this_calculation": ["r²SCAN single point, 10 runs: from 3 s (2 atoms, 11×11×11 k-mesh, light settings) to 8 s (4 atoms, 864 k-points, spin-polarised, light settings) on 4 vCPUs, summing to 55 s.", "r²SCAN relaxation, 3 runs (2 atoms, 4 steps): from 6 s (17×17×17 k-mesh) to 10 s (12×12×12 k-mesh, spin-polarised) on 4 vCPUs (AMD EPYC), summing to 25 s.", "r²SCAN0 relaxation (2 atoms, 1,024 k-points, 4 steps): 2.2 min on 16 vCPUs (Intel Xeon).", "Together these used 41 vCPU-minutes."]}}